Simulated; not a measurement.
{"formula": "SrMg2Pd", "space_group": "Cmcm", "property": "orbital make-up of the electronic states", "method": {"name": "r²SCAN, with Löwdin's projections of the states", "program": "our DFT code", "known_error": "In our tests on 61 crystals, our DFT code and VASP agreed within 0.05 eV on a centre and 1 point on a share nine times in ten, but another choice of orbitals often changes a share by 10 to 60% of itself, and typically moves a centre by 0.1 eV, or by 0.3 for an early metal's d and 0.7 for a metal's p."}, "notes": ["Our DFT code projects the states on free atoms' orbitals, made orthogonal by Löwdin's method, and our own script averages over energy, so counts and shares are approximate.", "A shell's centre is the mean energy of the middle 80% of its filled states, over all its element's atoms, and its marks are the means around their 10% and 90% points. Its count includes its share of the bonds, so a formally empty shell has one too.", "Energies are from the Fermi level, and states are counted down to −12 eV. A shell may have gaps between its marks, so its centre is a mean and needn't be a level. Weight in a distant band can pull a mark far out, and the centre too.", "Densities of states are of both spins, and are converged to about 5%, except beside narrow peaks and in dips. Those at the Fermi level are averaged over about 0.1 eV, so beside a steep edge they take in its tail.", "The empty d shell of Sr is projected on for the shares, and not for the counts.", "The d shell of Sr is wide enough to take in part of the neighbours' states, so its weight at the Fermi level can be too high."], "caution": "Some of these results are doubtful; see the notes after them.", "structure": {"cell": {"a": 4.402, "b": 11.278, "c": 8.187}, "sites": [["Sr", "4c", 0, 0.0519, 0.25], ["Mg", "8f", 0, 0.3323, 0.0607], ["Pd", "4c", 0, 0.7711, 0.25]], "relaxed_in": "r²SCAN", "starting_structure": "a calculated one from the Materials Project"}, "values": {"filled_shells": {"Pd 4d": {"electrons_per_atom": 9.7, "centre_eV": -3.1, "lower_mark_eV": -3.6, "upper_mark_eV": -2.6}}, "states_at_the_fermi_level_per_eV_per_atom": 0.6, "mean_states_per_eV_per_atom_in_ranges_from_the_fermi_level": {"−1.5 to 0 eV": 0.4, "−0.3 to 0 eV": 0.44, "0 to 0.3 eV": 0.66, "0 to 1.5 eV": 0.55}, "shares_at_the_fermi_level_percent": {"Sr 4d": 38, "Pd 4d": 5, "the rest": 57}, "states_at_the_fermi_level_per_eV_per_atom_of_its_element": {"Sr 4d": 0.91, "Pd 4d": 0.13}}, "ground_state": {"method": "r²SCAN", "program": "our DFT code", "energy_above_hull_meV_per_atom": 0, "magnetic_order": "none"}, "notes_on_the_results": {"notes": ["Within 1.5 eV of the Fermi level the density of states, per eV and atom and averaged over about 0.1 eV, is highest (0.68) at +0.10 eV. Within 1.5 eV of the Fermi level it is lowest (0.27) at −1.40 eV.", "The rest of the states lies in shells that aren't named, such as most elements' outer s, or in no orbital, as between the atoms. At the Fermi level it is so large that the named shells are a poor description. Most metals' empty p shells aren't projected on, so their neighbours' counts and shares take in part of that weight."]}, "run_times": {"this_property": ["Our DFT code, r²SCAN single point with density of states, 2 runs (8 atoms, 405 k-points, 2,048-point k-mesh for the density of states): 13 to 29 s each on 16 vCPUs.", "Of these, the runs added for the analysis of the shells used 7.7 vCPU-minutes.", "Of these, the runs added for the analysis of the Fermi level used 3.5 vCPU-minutes."]}}